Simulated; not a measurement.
{"fragment": "Cl", "formula": "Cl", "covered_by": "PF3*, 3 in the cell, or 3.1 a nm²", "face": "CsCl-type RuSi(110)", "about": "Part of a network of reactions for the thermal atomic layer deposition of RuSi on itself. The slab was cut from the crystal at rev-vdW-DF2's lattice (a = 2.931 Å), and is 6.3 Å thick, with its lowest 50% of atoms held and Ru and Si outermost. In rev-vdW-DF2 it had the lowest surface energy of 8 endings of 5 low-index faces that aren't polar, each in its smallest cell, at chemical potentials midway between those of the film's equilibria with its two neighbouring solids. In rev-vdW-DF2's tests of this slab with Cl, CO and an adatom, a finer k-mesh than the energies' moved an energy of adsorption by up to 0.03 eV (1.5%), a wider cell (where the site was the same) by 0.02 eV (1.1%), and more held layers by 0.04 eV (2.2%), where the percentages are of those energies' mean size. The film is taken to be this form of the crystal, though it may grow in another, or be amorphous.", "method": "Plane-wave PAW DFT in our DFT code. rev-vdW-DF2 made the structures and vibrations, from starts that learned potentials proposed, and r²SCAN+rVV10, optB88-vdW and RPBE are single points on those structures. optB88-vdW is close kin to rev-vdW-DF2, so their agreement shows little. RPBE has no dispersion, so it binds large fragments too weakly, to the slab and to each other. A star marks what is adsorbed. Energies are electronic, with no zero-point energy unless they say so. PET-MAD ran with D3 dispersion. The slab is Ru32Si32, with its lowest 32 atoms held, in a cell of 0.97 nm² by 22.5 Å, with a dipole correction. Its k-mesh is 2×2 shifted for structures and 3×3 for energies, which are extrapolated from a Gaussian smearing of 0.2 eV. Each energy had a search for lower electronic states. rev-vdW-DF2's also tested for a magnet, and the other methods have spin only where it found one. In a bond or a structure the slab's atoms are marked (s) and the layer's (l), and z is from the slab's highest atom under the layer alone. Atoms count as bonded within 1.22 times the sum of their covalent radii plus 0.1 Å, and hollows of different stacking aren't told apart. Wavenumbers are with the slab held still, so by the reduced mass the stretch of a bond to one of its atoms is too low, by up to about half where that atom is much the lighter. The layer is held still too, so the stretch of a heavy atom's bond to one of its light atoms can be several times too low. The layer's copies are spectators, and whatever the equation names is added to them. Every structure has that same count, which stay whole on the slab but are arranged anew, and its energy is taken against the layer alone, as its own search arranged it, which needn't be the lowest way. What is added can squeeze the spectators into the rest of a small cell, which can cost more than on a wide face at this coverage. Only a metal atom that is added, bare or in a complex, may bond to spectators, and not if one of its ligands is their like. Any other bond to one counts as another species, and so as another step. Whether such a layer would form, or last at a process's temperature, isn't tested here.", "the_layer_alone_in_rev-vdW-DF2": {"copies_by_their_bonds": {"P to 1 Ru": 3}}, "known_errors": ["Against 9 binding energies of H, O and small molecules on Ru, Rh and Ir, derived from measurements, the mean absolute error was 0.33 eV (29% of the mean size) in rev-vdW-DF2, 0.49 (43%) in r²SCAN+rVV10, 0.33 (29%) in optB88-vdW and 0.29 (25%) in RPBE. In rev-vdW-DF2, all of them were too strong. RPBE's error is mostly that of NH₃ and two alkanes, which it binds too weakly or not at all. In rev-vdW-DF2, 7 differences between them of over 0.2 eV (0.61 on average) were 25% off, and 100% had the right sign. So rev-vdW-DF2 missed our pass mark (0.2 eV and 25%, with differences under 50% off and 85% right in sign). Trends between faces are barely tested. No measured case had a halogen, a precursor or a large ligand, or was on Mo or a compound.", "That check is of clean faces. Among spectators only two values were checked, water's binding among O on Ru and CO's barrier to burning among O on Rh (with 0.44 of a layer, against the measured 0.5), and the mean absolute error was 0.18 eV (20% of the mean size) in rev-vdW-DF2, 0.33 (37%) in r²SCAN+rVV10, 0.18 (21%) in optB88-vdW and 0.27 (30%) in RPBE. These are too few for a pass.", "A lower arrangement may exist. A fragment that is no step's reactant has seldom had such a start.", "Of 161 random states and tops on covered faces, a search twice as long from another seed found one lower by over 0.1 eV for 29 (18%), by 1.12 eV at most, and only a higher one for 25. It found one for 1 of the 2 that had none.", "In 14 random cases with no spin in the narrower cells, VASP's r²SCAN+rVV10 gave the saddles' heights over their two ends within 0.008 eV of this program's on average (1.0% of their mean size), and 0.04 eV at worst."], "search": "The learned potential PET-MAD relaxed 72 starts, and then 32 changes to the lowest. Another learned potential relaxed the lowest again. DFT relaxed 5 of the proposed structures.", "reaction": "Cl(g) → Cl*", "its_energy_eV": {"covered": {"rev-vdW-DF2": -2.99, "r²SCAN+rVV10": -3.12, "optB88-vdW": -2.95, "RPBE": -2.29, "range": "0.83 eV, 29% of their mean size (0.17 eV without RPBE)", "signs": "agree"}, "clean": {"rev-vdW-DF2": -3.04, "r²SCAN+rVV10": -3.07, "optB88-vdW": -2.99, "RPBE": -2.52}}, "rise_from_the_clean_face_eV": {"rev-vdW-DF2": 0.05, "r²SCAN+rVV10": -0.05, "optB88-vdW": 0.04, "RPBE": 0.23, "range": "0.28 eV, of values near zero (0.10 eV without RPBE)", "signs": "differ"}, "in_rev-vdW-DF2": {"bonded": "Cl to 1 Ru and 1 Si", "bonded_on_the_clean_face": "Cl to 2 Ru", "bonds_to_the_slab_Å": {"Cl1–Si(s)": [2.34], "Cl1–Ru(s)": [2.58]}, "bader_charge_e": -0.56, "work_function_eV": {"the_layer_alone": 5.3, "with_it": 5.39}, "wavenumbers_cm-1": "80 120 221", "to_the_nearest_spectators_Å": ["Cl1–F(l) 3.14", "Cl1–P(l) 3.73", "Cl1–F(l) 3.77"], "structure_Å": "Cl1 0.00 0.00 2.00; Si(s) -0.39 1.15 0.00; Ru(s) 0.53 -1.26 -0.19; F(l) -0.46 -2.90 3.10; P(l) -1.16 3.54 2.19; F(l) -3.52 -0.89 3.03"}, "run_times": ["a search for a fragment's layers with the learned potential PET-MAD (96 atoms): 1,677 s on 16 vCPUs (AMD EPYC).", "anneals by molecular dynamics, and relaxations with a learned potential, and not DFT (76 atoms): 158 s on one shared H100.", "relaxations with a learned potential, and not DFT, 2 runs (76 to 77 atoms): 2 s each on one shared H100.", "rev-vdW-DF2 relaxation of a slab in our DFT code, 10 runs (76 to 77 atoms): 33 to 373 s each on 16 vCPUs (AMD EPYC, Intel Xeon).", "rev-vdW-DF2 single point on a slab in our DFT code, with a search for lower electronic states, 4 runs (76 to 77 atoms): 17 to 538 s each on 16 vCPUs (AMD EPYC, Intel Xeon).", "a search for a fragment's poses with the learned potential PET-MAD (65 atoms): 47 s on 16 vCPUs (AMD EPYC).", "a search for a fragment's poses among spectators with the learned potential PET-MAD (77 atoms): 187 s on 16 vCPUs (AMD EPYC).", "r²SCAN+rVV10 single point on a slab in our DFT code, with a search for lower electronic states, 2 runs (76 to 77 atoms): 87 to 152 s each on 16 vCPUs (AMD EPYC).", "optB88-vdW single point on a slab in our DFT code, with a search for lower electronic states, 2 runs (76 to 77 atoms): 31 to 138 s each on 16 vCPUs (AMD EPYC, Intel Xeon).", "RPBE single point on a slab in our DFT code, with a search for lower electronic states, 2 runs (76 to 77 atoms): 23 to 33 s each on 16 vCPUs (AMD EPYC).", "rev-vdW-DF2 force constants of an adsorbate by finite differences in our DFT code (77 atoms): 246 s on 16 vCPUs (Intel Xeon)."]}